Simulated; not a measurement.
{"formula": "Pb8Cd(BO3)6", "space_group": "R-3", "property": "infrared spectrum", "method": {"name": "r²SCAN, from the harmonic vibrations at Γ and the Born charges", "program": "dft", "known_error": "In our tests of r²SCAN on 200 measured infrared and Raman lines of 41 crystals, half of the frequencies were within 1.6% and nine in ten within 7%, soft ones worst, but no intensity was compared with a measurement."}, "notes": ["By symmetry, the optical modes are 16Ag + 16Eg, seen in Raman spectra alone; and 16Au + 16Eu, seen in infrared spectra alone.", "Only a few kinds of bond are examined in naming a mode's motion, so it may also stretch others.", "The lines are at their harmonic, transverse frequencies. Stability away from Γ wasn't calculated. Intensities are areas, averaged over directions and for a mole of the formula as it's written. A relative one has the largest as 100, and is null where symmetry forbids the line. Brackets give the direction of the field that is absorbed. Only the main shares of the kinetic energy are given.", "The values leave out spin–orbit coupling.", "The remaining notes are on the crystal's structure and ground state.", "The gap in r²SCAN is typically 20 to 30% too narrow, by our tests.", "With spin–orbit coupling a gap in r²SCAN is usually too narrow, so it needn't be nearer the real one than the gap without."], "structure": {"cell": {"a": 9.663, "c": 18.884}, "sites": [["Pb", "6c", 0, 0, 0.1901], ["Pb", "18f", 0.0299, 0.2713, 0.5827], ["Cd", "3a", 0, 0, 0], ["B", "18f", 0.0132, 0.6031, 0.5694], ["O", "18f", 0.0018, 0.4025, 0.1317], ["O", "18f", 0.0323, 0.1953, 0.0778], ["O", "18f", 0.0672, 0.5581, 0.4155]], "relaxed_in": "r²SCAN", "starting_structure": "a calculated one from the Materials Cloud three-dimensional crystals database, as copied in the data set Massive Atomic Diversity"}, "values": {"infrared_active_lines": 32, "strongest_line_cm-1": 1210, "its_intensity_km_per_mol": 14662, "total_intensity_km_per_mol": 28013, "highest_polar_longitudinal_frequency_cm-1": 1304, "lines": [{"frequency_cm-1": 33, "symmetry": "Au (∥ c)", "relative_intensity": 0, "raman_active": false, "kinetic_energy": "Pb 77%, O 20%"}, {"frequency_cm-1": 33, "symmetry": "Eg", "relative_intensity": null, "raman_active": true, "kinetic_energy": "Pb 90%"}, {"frequency_cm-1": 44, "symmetry": "Eu (⊥ c)", "relative_intensity": 1, "raman_active": false, "kinetic_energy": "Pb 77%"}, {"frequency_cm-1": 46, "symmetry": "Ag", "relative_intensity": null, "raman_active": true, "kinetic_energy": "Pb 89%"}, {"frequency_cm-1": 53, "symmetry": "Eg", "relative_intensity": null, "raman_active": true, "kinetic_energy": "Pb 93%"}, {"frequency_cm-1": 61, "symmetry": "Au (∥ c)", "relative_intensity": 0, "raman_active": false, "kinetic_energy": "Pb 84%"}, {"frequency_cm-1": 64, "symmetry": "Eu (⊥ c)", "relative_intensity": 0, "raman_active": false, "kinetic_energy": "Pb 87%"}, {"frequency_cm-1": 65, "symmetry": "Eg", "relative_intensity": null, "raman_active": true, "kinetic_energy": "Pb 81%, O 16%"}, {"frequency_cm-1": 68, "symmetry": "Ag", "relative_intensity": null, "raman_active": true, "kinetic_energy": "Pb 92%"}, {"frequency_cm-1": 71, "symmetry": "Au (∥ c)", "relative_intensity": 0, "raman_active": false, "kinetic_energy": "Pb 92%"}, {"frequency_cm-1": 81, "symmetry": "Ag", "relative_intensity": null, "raman_active": true, "kinetic_energy": "Pb 94%"}, {"frequency_cm-1": 84, "symmetry": "Eu (⊥ c)", "relative_intensity": 0, "raman_active": false, "kinetic_energy": "Pb 73%"}, {"frequency_cm-1": 98, "symmetry": "Au (∥ c)", "relative_intensity": 0, "raman_active": false, "kinetic_energy": "O 51%, Cd 23%, Pb 21%"}, {"frequency_cm-1": 99, "symmetry": "Ag", "relative_intensity": null, "raman_active": true, "kinetic_energy": "Pb 51%, O 43%"}, {"frequency_cm-1": 105, "symmetry": "Ag", "relative_intensity": null, "raman_active": true, "kinetic_energy": "Pb 50%, O 46%"}, {"frequency_cm-1": 107, "symmetry": "Eu (⊥ c)", "relative_intensity": 5, "raman_active": false, "kinetic_energy": "Pb 38%, O 32%, Cd 24%"}, {"frequency_cm-1": 108, "symmetry": "Eg", "relative_intensity": null, "raman_active": true, "kinetic_energy": "Pb 65%, O 31%"}, {"frequency_cm-1": 114, "symmetry": "Eg", "relative_intensity": null, "raman_active": true, "kinetic_energy": "O 56%, Pb 40%"}, {"frequency_cm-1": 126, "symmetry": "Eu (⊥ c)", "relative_intensity": 5, "raman_active": false, "kinetic_energy": "O 61%, Cd 28%"}, {"frequency_cm-1": 143, "symmetry": "Ag", "relative_intensity": null, "raman_active": true, "kinetic_energy": "O 86%", "motion": "turns BO₃ groups"}, {"frequency_cm-1": 160, "symmetry": "Eg", "relative_intensity": null, "raman_active": true, "kinetic_energy": "O 80%", "motion": "shifts BO₃ groups"}, {"frequency_cm-1": 161, "symmetry": "Au (∥ c)", "relative_intensity": 1, "raman_active": false, "kinetic_energy": "O 71%"}, {"frequency_cm-1": 178, "symmetry": "Eu (⊥ c)", "relative_intensity": 10, "raman_active": false, "kinetic_energy": "O 69%"}, {"frequency_cm-1": 182, "symmetry": "Au (∥ c)", "relative_intensity": 3, "raman_active": false, "kinetic_energy": "O 45%, Cd 43%"}, {"frequency_cm-1": 185, "symmetry": "Eg", "relative_intensity": null, "raman_active": true, "kinetic_energy": "O 86%"}, {"frequency_cm-1": 190, "symmetry": "Eu (⊥ c)", "relative_intensity": 8, "raman_active": false, "kinetic_energy": "O 74%", "motion": "shifts BO₃ groups"}, {"frequency_cm-1": 191, "symmetry": "Au (∥ c)", "relative_intensity": 3, "raman_active": false, "kinetic_energy": "O 75%, Pb 15%"}, {"frequency_cm-1": 223, "symmetry": "Ag", "relative_intensity": null, "raman_active": true, "kinetic_energy": "O 86%", "motion": "shifts BO₃ groups"}, {"frequency_cm-1": 244, "symmetry": "Eg", "relative_intensity": null, "raman_active": true, "kinetic_energy": "O 90%", "motion": "turns BO₃ groups"}, {"frequency_cm-1": 253, "symmetry": "Au (∥ c)", "relative_intensity": 0, "raman_active": false, "kinetic_energy": "O 87%"}, {"frequency_cm-1": 258, "symmetry": "Eu (⊥ c)", "relative_intensity": 6, "raman_active": false, "kinetic_energy": "O 87%", "motion": "turns BO₃ groups"}, {"frequency_cm-1": 270, "symmetry": "Ag", "relative_intensity": null, "raman_active": true, "kinetic_energy": "O 90%", "motion": "turns BO₃ groups"}, {"frequency_cm-1": 270, "symmetry": "Eg", "relative_intensity": null, "raman_active": true, "kinetic_energy": "O 84%", "motion": "shifts BO₃ groups"}, {"frequency_cm-1": 273, "symmetry": "Eu (⊥ c)", "relative_intensity": 0, "raman_active": false, "kinetic_energy": "O 88%", "motion": "turns BO₃ groups"}, {"frequency_cm-1": 295, "symmetry": "Ag", "relative_intensity": null, "raman_active": true, "kinetic_energy": "O 89%", "motion": "turns BO₃ groups"}, {"frequency_cm-1": 297, "symmetry": "Au (∥ c)", "relative_intensity": 0, "raman_active": false, "kinetic_energy": "O 77%, B 16%", "motion": "shifts BO₃ groups"}, {"frequency_cm-1": 317, "symmetry": "Eg", "relative_intensity": null, "raman_active": true, "kinetic_energy": "O 86%", "motion": "turns BO₃ groups"}, {"frequency_cm-1": 320, "symmetry": "Ag", "relative_intensity": null, "raman_active": true, "kinetic_energy": "O 82%", "motion": "shifts BO₃ groups"}, {"frequency_cm-1": 336, "symmetry": "Eu (⊥ c)", "relative_intensity": 4, "raman_active": false, "kinetic_energy": "O 85%", "motion": "stretches Pb–O"}, {"frequency_cm-1": 370, "symmetry": "Au (∥ c)", "relative_intensity": 3, "raman_active": false, "kinetic_energy": "O 90%", "motion": "turns BO₃ groups"}, {"frequency_cm-1": 573, "symmetry": "Eu (⊥ c)", "relative_intensity": 2, "raman_active": false, "kinetic_energy": "O 88%", "motion": "bends BO₃ groups"}, {"frequency_cm-1": 574, "symmetry": "Eg", "relative_intensity": null, "raman_active": true, "kinetic_energy": "O 89%", "motion": "bends BO₃ groups"}, {"frequency_cm-1": 589, "symmetry": "Ag", "relative_intensity": null, "raman_active": true, "kinetic_energy": "O 93%", "motion": "bends BO₃ groups"}, {"frequency_cm-1": 589, "symmetry": "Au (∥ c)", "relative_intensity": 0, "raman_active": false, "kinetic_energy": "O 90%", "motion": "bends BO₃ groups"}, {"frequency_cm-1": 595, "symmetry": "Eu (⊥ c)", "relative_intensity": 2, "raman_active": false, "kinetic_energy": "O 94%", "motion": "bends BO₃ groups"}, {"frequency_cm-1": 598, "symmetry": "Eg", "relative_intensity": null, "raman_active": true, "kinetic_energy": "O 92%", "motion": "bends BO₃ groups"}, {"frequency_cm-1": 602, "symmetry": "Ag", "relative_intensity": null, "raman_active": true, "kinetic_energy": "O 91%", "motion": "bends BO₃ groups"}, {"frequency_cm-1": 603, "symmetry": "Au (∥ c)", "relative_intensity": 0, "raman_active": false, "kinetic_energy": "O 92%", "motion": "bends BO₃ groups"}, {"frequency_cm-1": 714, "symmetry": "Eu (⊥ c)", "relative_intensity": 2, "raman_active": false, "kinetic_energy": "B 78%, O 22%", "motion": "bends BO₃ groups"}, {"frequency_cm-1": 716, "symmetry": "Au (∥ c)", "relative_intensity": 4, "raman_active": false, "kinetic_energy": "B 77%, O 23%", "motion": "bends BO₃ groups"}, {"frequency_cm-1": 732, "symmetry": "Ag", "relative_intensity": null, "raman_active": true, "kinetic_energy": "B 79%, O 21%", "motion": "bends BO₃ groups"}, {"frequency_cm-1": 733, "symmetry": "Eg", "relative_intensity": null, "raman_active": true, "kinetic_energy": "B 77%, O 23%", "motion": "bends BO₃ groups"}, {"frequency_cm-1": 917, "symmetry": "Au (∥ c)", "relative_intensity": 0, "raman_active": false, "kinetic_energy": "O 100%", "motion": "stretches B–O symmetrically"}, {"frequency_cm-1": 918, "symmetry": "Eu (⊥ c)", "relative_intensity": 0, "raman_active": false, "kinetic_energy": "O 100%", "motion": "stretches B–O symmetrically"}, {"frequency_cm-1": 921, "symmetry": "Ag", "relative_intensity": null, "raman_active": true, "kinetic_energy": "O 100%", "motion": "stretches B–O symmetrically"}, {"frequency_cm-1": 923, "symmetry": "Eg", "relative_intensity": null, "raman_active": true, "kinetic_energy": "O 100%", "motion": "stretches B–O symmetrically"}, {"frequency_cm-1": 1185, "symmetry": "Ag", "relative_intensity": null, "raman_active": true, "kinetic_energy": "B 75%, O 25%", "motion": "stretches B–O antisymmetrically"}, {"frequency_cm-1": 1187, "symmetry": "Eg", "relative_intensity": null, "raman_active": true, "kinetic_energy": "B 75%, O 25%", "motion": "stretches B–O antisymmetrically"}, {"frequency_cm-1": 1189, "symmetry": "Au (∥ c)", "relative_intensity": 13, "raman_active": false, "kinetic_energy": "B 75%, O 25%", "motion": "stretches B–O antisymmetrically"}, {"frequency_cm-1": 1210, "symmetry": "Eu (⊥ c)", "relative_intensity": 100, "raman_active": false, "kinetic_energy": "B 75%, O 25%", "motion": "stretches B–O antisymmetrically"}, {"frequency_cm-1": 1242, "symmetry": "Eg", "relative_intensity": null, "raman_active": true, "kinetic_energy": "B 75%, O 25%", "motion": "stretches B–O antisymmetrically"}, {"frequency_cm-1": 1258, "symmetry": "Ag", "relative_intensity": null, "raman_active": true, "kinetic_energy": "B 73%, O 27%", "motion": "stretches B–O antisymmetrically"}, {"frequency_cm-1": 1261, "symmetry": "Au (∥ c)", "relative_intensity": 2, "raman_active": false, "kinetic_energy": "B 74%, O 26%", "motion": "stretches B–O antisymmetrically"}, {"frequency_cm-1": 1264, "symmetry": "Eu (⊥ c)", "relative_intensity": 13, "raman_active": false, "kinetic_energy": "B 74%, O 26%", "motion": "stretches B–O antisymmetrically"}]}, "ground_state": {"method": "r²SCAN", "program": "dft", "energy_above_hull_meV_per_atom": 1, "magnetic_order": "none"}, "notes_on_the_results": {"notes": ["The Born charges, as means over directions and each element's atoms, are 2.93 for Pb, 2.59 for Cd, 2.11 for B and −2.15 for O. A line's dipole needn't follow from the mean Born charges, since their principal values run from 2.27 to 3.62 for Pb, from 0.29 to 3.34 for B and from −3.02 to −1.07 for O."]}, "run_times": {"this_property": ["r²SCAN DFPT Γ-point phonons, permittivity and Born charges with their ground state (33 atoms, 3×3×3 k-mesh, further k-points of its own for the field's response): 96 s on 16 vCPUs (Intel Xeon)."]}}